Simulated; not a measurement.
{"formula": "Nb12O29", "space_group": "C2/m", "property": "a calculation that gave no result", "of": {"calculation": "the analysis of the Fermi level"}, "method": {"name": "the analysis of the Fermi level, for the crystal as relaxed in r²SCAN", "program": "dft"}, "notes": ["The remaining notes are on the crystal's structure and ground state.", "Without a U, r²SCAN can turn an insulating oxide or halide with moments into a metal.", "r²SCAN can give a metal moments that are too large, or that the real one lacks, and can choose the wrong order."], "structure": {"cell": {"a": 20.845, "b": 3.812, "c": 15.786, "beta": 113.11}, "sites": [["Nb", "4i", 0.0386, 0, 0.1305], ["Nb", "4i", 0.0669, 0, 0.6016], ["Nb", "4i", 0.1191, 0, 0.4032], ["Nb", "4i", 0.1447, 0, 0.871], ["Nb", "4i", 0.2228, 0, 0.1324], ["Nb", "4i", 0.3011, 0, 0.4002], ["O", "2a", 0, 0, 0], ["O", "4i", 0.031, 0, 0.4384], ["O", "4i", 0.0567, 0, 0.8673], ["O", "4i", 0.0771, 0, 0.2831], ["O", "4i", 0.0993, 0, 0.7235], ["O", "4i", 0.1377, 0, 0.1385], ["O", "4i", 0.1659, 0, 0.5729], ["O", "4i", 0.1895, 0, 0.0014], ["O", "4i", 0.2185, 0, 0.4163], ["O", "4i", 0.249, 0, 0.8586], ["O", "4i", 0.2703, 0, 0.2776], ["O", "4i", 0.3336, 0, 0.1396], ["O", "4i", 0.3664, 0, 0.5563], ["O", "4i", 0.4131, 0, 0.413], ["O", "4i", 0.4547, 0, 0.8508]], "relaxed_in": "r²SCAN", "starting_structure": "a calculated one from the Materials Project"}, "ground_state": {"method": "r²SCAN", "program": "dft", "energy_above_hull_meV_per_atom": 0, "magnetic_order": "ferromagnetic"}, "notes_on_the_results": {"notes": ["The DFT code has no result, since this run didn't finish.", "The remaining notes are on the crystal's structure and ground state.", "The ground state's Fermi level lies about 0.7 eV above a gap of about 2.2 eV, with 2 electrons between them for every 41 atoms."]}, "run_times": {"this_calculation": ["r²SCAN single point with density of states (41 atoms, 10×10×10 k-mesh, 18×18×18 k-mesh for the density of states, spin-polarised): 69 min on 32 vCPUs (Intel Xeon).", "r²SCAN single point with density of states, out of memory (41 atoms, 15×15×15 k-mesh, 18×18×18 k-mesh for the density of states, spin-polarised): 30 s on 16 vCPUs (AMD EPYC).", "Together these used 37 vCPU-hours."]}}